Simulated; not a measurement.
{"formula": "YFe3Si2", "space_group": "P6/mmm", "property": "magnetocrystalline anisotropy and orbital moments", "method": {"name": "r²SCAN with spin–orbit coupling, in the projected form, by second variation, summed by tetrahedra, without the spins' canting", "program": "dft", "known_error": "On 20 ferromagnetic metals in our tests, given their measured structures and orders, it had the measured easy direction for 16 and the anisotropy constant within a factor of two for 10, but another order can reverse its sign. r²SCAN has no unique form for spins that can tilt. On 60 random magnets with small cells, in the DFT code but with smearing, older PAW data and coarser k-meshes, the spin–orbit part in its multicollinear form, which we trust less, differed from the projected form's by a median of 21%, and had the other sign for 6."}, "notes": ["The anisotropy is for 0 K, and includes the dipolar energy. We haven't tested the orbital moments against measurements.", "The remaining notes are on the crystal's structure and ground state.", "r²SCAN puts the magnetic metals Cr, Fe and Co too low in energy beside many of their compounds, so one that has been made can seem unstable, most of all where that element is among its competing phases.", "r²SCAN can give a metal moments that are too large, or that the real one lacks, and can choose the wrong order."], "values": {"anisotropy_constant_MJ_per_m3": -0.76, "anisotropy_energy_meV_per_magnetic_atom": -0.14, "easy_plane_at_right_angles_to": "c", "direction_is_clear_of_the_k_point_error": true, "orbital_moments_μB": {"spins along c": {"Fe": 0.053}, "spins along a": {"Fe": 0.049}}}, "structure": {"cell": {"a": 5.119, "c": 3.793}, "sites": [["Y", "1a", 0, 0, 0], ["Fe", "3g", 0.5, 0, 0.5], ["Si", "2c", "1/3", "2/3", 0]], "relaxed_in": "r²SCAN", "starting_structure": "a calculated one from the Alexandria database"}, "ground_state": {"method": "r²SCAN", "program": "dft", "energy_above_hull_meV_per_atom": 35, "magnetic_order": "antiferromagnetic"}, "notes_on_the_results": {"notes": ["In the calculated order, spins are parallel out to 2.56 Å, and opposed in all of the Fe–Fe pairs at 3.79 Å and in none at 4.43 Å. The real crystal's pattern can be another.", "Spin–orbit coupling is added to the collinear state by second variation. In r²SCAN the spin moments within atomic spheres are Fe ±2.29 μB.", "The spins lie in the plane at right angles to c. Along c they cost 0.136 meV per magnetic atom more, so K = −0.76 MJ/m³, to within about 0.01 from the k-points and how they are summed.", "In meV per magnetic atom, the energy along a less that along c is made of −0.051 from spin–orbit coupling in second variation with smearing, +0.002 from removing the smearing and −0.087 from the dipolar fields between the atoms (without a sample's shape). Half the change in each element's spin–orbit energy is Y −0.029, Fe −0.006, Si −0.016. That splits what two elements cause together equally between them, and would add up to the first part if second order were exact.", "Orbital moments are means over a site's atoms, projected on orthogonalised (Löwdin) atomic orbitals, in second variation, and positive where parallel to the atom's spin.", "The dipolar part is summed over the spin density of the run without spin–orbit coupling. It leaves out each atom's field on itself, taking an atom to be all the points that lie nearest to it. With touching spheres as the atoms, it would be −0.086 meV per magnetic atom, in place of −0.087.", "In its projected form, r²SCAN sees the spin density only along the direction that is being tested, so a tilt of the spins away from that direction has no exchange field. Symmetry lets the spins cant when they lie along some of these directions. The projected form leaves out the energy of that canting, which can exceed the whole anisotropy, and reverse its sign.", "The finest k-mesh has 2,560 points. The directions' energies are summed on it by tetrahedra, which have no smearing but converge more slowly with the k-mesh. The density, the spin and orbital moments and the elements' shares have a Gaussian smearing of 0.1 eV. The PAW data and the cutoff, of 561 eV, are the defaults of the DFT code.", "The remaining notes are on the crystal's structure and ground state.", "The crystal lies 35 meV per atom above another structure of this formula, one from Alexandria in space group P6_3/mmc."]}, "run_times": {"this_property": ["r²SCAN single point (12 atoms, 320 k-points, spin-polarised): 29 s on 4 vCPUs (Intel Xeon).", "NumPy and SciPy, dipolar sum over the spin density: 9 s on 4 vCPUs (Intel Xeon).", "r²SCAN single point with force-theorem magnetic anisotropy, continued from the converged state (12 atoms, 320 k-points, 2,560-point k-mesh for the non-self-consistent bands, spin-polarised): 4.1 min on 4 vCPUs (Intel Xeon).", "Together these used 19 vCPU-minutes."]}}